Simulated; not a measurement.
{"formula": "VWIr2", "space_group": "Cmmm", "property": "Mössbauer parameters", "of": {"nucleus": "193Ir"}, "method": {"name": "r²SCAN", "program": "dft", "known_error": "These runs use's own PAW data, which differ from the ground state's."}, "notes": ["Spin–orbit coupling is left out, which can move the gradients at and beside W and Ir. In our tests it moved some heavy elements' by next to nothing, and Bi's in Bi₂Se₃ by over half."], "values": {"sites": {"Ir": {"isomer_shift_mm_per_s": 1.05, "quadrupole_splitting_mm_per_s": 0.82, "Vzz_1e21_V_per_m2": 5.02, "asymmetry": 0.62, "Vzz_axis": "at 31° to its shortest bond (to V)"}}}, "structure": {"cell": {"a": 5.483, "b": 7.605, "c": 2.748}, "sites": [["V", "2a", 0, 0, 0], ["W", "2b", 0.5, 0, 0], ["Ir", "4f", 0.25, 0.25, 0.5]], "relaxed_in": "r²SCAN", "starting_structure": "a calculated one from the Alexandria database"}, "ground_state": {"method": "r²SCAN", "program": "dft", "energy_above_hull_meV_per_atom": 38, "magnetic_order": "none"}, "notes_on_the_results": {"notes": ["The parameters are for atoms at rest. Velocities are for the γ ray of 73 keV. The splitting has the sign of eQVzz, for the ground level's tabulated quadrupole moment Q of +751 mb (Stone, IAEA, INDC(NDS)-0833, 2021).", "By Löwdin's projections in the DFT code, Ir's d orbitals hold 7.90 electrons, and dxy + dx²−y² − (dxz + dyz)/2 − dz² is −0.05, with z along the axis of Vzz. These counts move charge from anions to cations, so they compare only between sites with like neighbours, and to about 0.03 electron. A positive imbalance makes Vzz more positive, but uneven p orbitals, which aren't counted, often outweigh it.", "The isomer shift is against Ir metal, from the density at the nucleus by a straight line that is fitted to the measured shifts of 7 sites. So few sites make the known error itself unsure, and five of them are complex ions, which we calculated in salts of our own choice."]}, "run_times": {"this_property": ["r²SCAN single point with electric field gradients (4 atoms, 17,400 k-points): 4.3 min on 4 vCPUs (Intel Xeon).", "r²SCAN single point with electric field gradients on a coarser k-mesh as a check (4 atoms, 6,750 k-points): 70 s on 4 vCPUs (Intel Xeon).", "r²SCAN single point (4 atoms, 3,456 k-points): 41 s on 4 vCPUs (AMD EPYC).", "Together these used 24 vCPU-minutes."]}}